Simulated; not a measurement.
{"formula": "Rb2PaS3", "space_group": "C2/m", "property": "relaxed structure and formation energy", "method": {"name": "r²SCAN+rVV10", "program": "dft", "known_error": "On compounds of Pa to Cm in our tests, with or without rVV10, it missed over 50 measured formation enthalpies by 0.07 to 0.08 eV per atom and 147 volumes by 2.2% on average. Its competing phases and elements may have used any of our builds. Put on one zero, their energies agreed within 0.13 meV per atom in nine of ten, but about one magnetic run in fifty ended in another state."}, "notes": ["A learned potential took the relaxation's first steps, and DFT finished it. No distortion of lower symmetry was looked for, except any that an order of spins or orbitals brings, so the crystal may be unstable against one.", "The values with spin–orbit coupling rest on a further run, with no atom moved and the spins started along c. All the others leave it out. With Pa to Cm we haven't tested the coupling's effect on the formation energy against measurement, and it can differ much between functionals and between programs.", "The hull is built from a list of measured and predicted phases of these elements, in the same method. Most of those were relaxed by a learned potential and then loosely by DFT, which in a few left the potential's cell as it was.", "In our tests the cohesive energies of Th to Cm missed by up to 1 eV per atom.", "A label such as Rb1 counts that element's sites, in the structure's order.", "The formation energy is relative to bcc Rb, tetragonal Pa and orthorhombic S₈.", "Our list of phases has no other structure of this formula, so none was compared.", "Few compounds of Pa have been made, so a missing competing phase is likelier than usual.", "A partly filled 5f shell has several states in r²SCAN, and a calculation can end in one that is up to 0.1 eV per atom above the lowest, with another gap and another ranking of the magnetic orders.", "The moments on protactinium are the spins alone, without the orbital moment, which opposes the spin and is usually as large or larger. The real moments on protactinium, and their order, may be quite different, or they may vanish.", "Protactinium has no stable isotope, so this crystal is radioactive.", "With spin–orbit coupling a gap in r²SCAN+rVV10 is usually too narrow, so it needn't be nearer the real one than the gap without.", "r²SCAN+rVV10 can choose the wrong magnetic order, or give one to a crystal that really has none."], "structure": {"cell": {"a": 7.428, "b": 12.815, "c": 7.993, "beta": 108.19}, "sites": [["Rb", "2a", 0, 0, 0], ["Rb", "2d", 0, 0.5, 0.5], ["Rb", "4g", 0, 0.3484, 0], ["Pa", "4h", 0, 0.1679, 0.5], ["S", "4i", 0.1882, 0, 0.6976], ["S", "8j", 0.2403, 0.1904, 0.2967]], "relaxed_in": "r²SCAN+rVV10", "before_relaxation": {"source": "a calculated one from the Alexandria database", "space_group": "C2/m", "cell": {"a": 7.469, "b": 12.912, "c": 8.122, "beta": 108.27}, "sites": [["Rb", "2a", 0, 0, 0], ["Rb", "2d", 0, 0.5, 0.5], ["Rb", "4g", 0, 0.3455, 0], ["Pa", "4h", 0, 0.1676, 0.5], ["S", "4i", 0.1846, 0, 0.696], ["S", "8j", 0.2399, 0.192, 0.3015]]}}, "values": {"formation_energy_eV_per_atom": -1.767, "energy_above_hull_meV_per_atom": 0, "cohesive_energy_eV_per_atom": 4.73, "band_gap_eV": 0.87, "gap_is_direct": true, "least_direct_gap_eV": 0.87, "density_g_per_cm3": 4.58, "volume_Å3_per_atom": 30.12, "magnetic_order": "antiferromagnetic", "kind_of_order_is_decided_in_this_method": true, "net_moment_μB_per_formula_unit": 0.0, "formation_energy_with_spin_orbit_eV_per_atom": -1.765, "band_gap_with_spin_orbit_eV": 0.67, "dimensions_of_bonding": 3, "is_polar": false, "nearest_neighbours_Å": {"Pa–S": 2.78, "Rb–S": 3.15}, "neighbours": {"Rb1": "6 S (2 at 3.15 and 4 at 3.48 Å) [RbS₆ octahedron, uneven bonds, angles 75 to 105°]", "Rb2": "6 S (2 at 3.18 and 4 at 3.22 Å) [RbS₆ octahedron, angles 81 to 99°]", "Rb3": "6 S (2 at 3.20, 2 at 3.39 and 2 at 3.53 Å) [RbS₆ octahedron, uneven bonds, angles 73 to 110°]", "Pa": "6 S at 2.78 Å [PaS₆ octahedron, angles 78 to 98°]", "S1": "2 Pa at 2.78 Å (102° apart) and 4 Rb (1 at 3.15, 1 at 3.18 and 2 at 3.39 Å)", "S2": "2 Pa at 2.78 Å (100° apart) and 4 Rb at 3.20 to 3.53 Å"}, "shortest_distances_of_other_pairs_Å": {"Rb–Rb": 3.89}, "lowest_mixture_of_other_formulas": [{"formula": "Rb3PaS4", "space_group": "P2/c", "share_of_atoms": 0.889, "formation_energy_eV_per_atom": -1.719, "structure_is_by_analogy": true}, {"formula": "PaS", "space_group": "Fm-3m", "share_of_atoms": 0.111, "formation_energy_eV_per_atom": -1.753, "structure_is_by_analogy": true}], "energy_above_that_mixture_meV_per_atom": -44}, "notes_on_the_results": {"notes": ["Through its 6 S, Pa shares edges with 3 Pa. That count leaves out Rb.", "The relaxed crystal is itself among the listed phases, one from Alexandria.", "The band gap is direct, at the zone-boundary point k = (0.5, 0.5, −0.5). The valence bands are as high at the zone-boundary point k = (0, 1, 0), to within 0.01 eV. r²SCAN puts the filled 5f levels of protactinium too high and the empty ones too low, so the real gap may be much wider than r²SCAN's. Here k is in the reciprocal axes of the conventional cell."]}, "run_times": {"relaxation_and_ground_state": ["The learned potential PET-MAD, first guess at the structure, which DFT may not use (12 atoms): 11 s on 4 vCPUs (AMD EPYC).", "r²SCAN+rVV10 single point (12 atoms, 24 k-points, spin-polarised): 18 s on 4 vCPUs (Intel Xeon).", "r²SCAN+rVV10 single point, 15 runs: from 4 s (12 atoms, 100 k-points, light settings) to 49 s (12 atoms, 294 k-points, spin-polarised) on 16 vCPUs, summing to 5.3 min.", "r²SCAN+rVV10 relaxation, 3 runs (12 atoms, spin-polarised): from 10 s (5×5×5 k-mesh, 2 steps) to 17 s (63 k-points, 5 steps) on 16 vCPUs, summing to 42 s.", "r²SCAN+rVV10 single point (24 atoms, 60 k-points, spin-polarised, light settings): 78 s on 16 vCPUs (Intel Xeon).", "r²SCAN+rVV10 single point with band energies, 3 runs (12 atoms, spin-polarised): from 10 s (32 k-points, bands at 11 k-points) to 56 s (5×5×5 k-mesh, bands at 137 k-points) on 16 vCPUs (Intel Xeon), summing to 1.9 min.", "r²SCAN+rVV10+SOC single point with band energies, 2 runs (12 atoms, 32 k-points): 43 s (bands at 11 k-points) and 59 s (with a search for the band edges over many further k-points) on 16 vCPUs (Intel Xeon).", "Together these used 2.9 vCPU-hours."]}}